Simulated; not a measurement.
{"formula": "RbCaP3O9", "space_group": "P-6c2", "property": "spin–orbit splittings at the band edges", "method": {"name": "r²SCAN with spin–orbit coupling", "program": "dft", "known_error": "In our tests on 11 semiconductors with no atom heavier than tellurium, r²SCAN's split-off energies were typically 5% under the measured ones (in Carrier and Wei, arXiv:cond-mat/0403409), while its gaps are usually too narrow, and its spin splittings have had only one test against measurement (Sakano et al., arXiv:1205.3005)."}, "notes": ["The bands, and so the gap, were made self-consistent with spin–orbit coupling, with no atom moved.", "The remaining notes are on the crystal's structure and ground state.", "The gap in r²SCAN is typically 20 to 30% too narrow, by our tests."], "structure": {"cell": {"a": 6.922, "c": 10.51}, "sites": [["Rb", "2a", 0, 0, 0], ["Ca", "2c", "1/3", "2/3", 0], ["P", "6k", 0.4456, 0.0637, 0.25], ["O", "6k", 0.4399, 0.2928, 0.25], ["O", "12l", 0.0541, 0.3992, 0.1285]], "relaxed_in": "r²SCAN", "starting_structure": "a guess, made by putting other elements into another crystal's structure, and relaxing or resizing it with learned potentials"}, "values": {"r²SCAN_gap_without_the_coupling_eV": 5.8, "r²SCAN_gap_with_the_coupling_eV": 5.8, "valence_top_at": "K", "conduction_bottom_at": "Γ", "valence_spin_splitting_meV": 3, "conduction_spin_splitting_meV": 0, "conduction_spin_splitting_coefficient_α_eV_Å": "under 0.05"}, "ground_state": {"method": "r²SCAN", "program": "dft", "energy_above_hull_meV_per_atom": 0, "magnetic_order": "none"}, "notes_on_the_results": {"notes": ["Without the coupling, neither edge is a threefold level that lies clear of the other bands, so no split-off energy is given.", "Spins at the valence edge: the band's two branches lie 2.8 meV apart. The edge is a valley away from the k-points at which time reversal makes them meet, so it has no linear coefficient.", "Spins at the conduction edge: the band's two branches lie within 1 meV of each other. Near Γ they have no splitting that is linear in k, or one with a coefficient under 0.05 eV Å."]}, "run_times": {"this_property": ["r²SCAN+SOC single point with band energies (28 atoms, 48 k-points, with a search for the band edges over many further k-points): 1.9 min on 16 vCPUs (Intel Xeon)."]}}